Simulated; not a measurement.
{"reaction": "Mg(NMe2)2 + NH3 → Mg(NH2)(NMe2) + HNMe2", "what": "Exchange of NMe2 in bis(dimethylamido)magnesium with NH3, in the gas", "ligands": {"NMe2": "dimethylamido", "NH2": "amido"}, "about": "Each species is calculated as one uncharged molecule in vacuum, in its lowest form found, whatever its form in a real solid, liquid or vapour. Molecules are chosen to fill series, and some have never been made.", "series": ["Exchange of NMe2 in M(NMe2)2 with NH3, in the gas", "Exchange of X in MgX2 with NH3, in the gas"], "method": {"program": "The DFT code, in Gaussian basis sets, with all electrons and scalar relativity (X2C).", "structures": "Shapes, conformers and spins were searched with the learned potential OrbMol-v2. The lowest few of each spin were then relaxed in PBE0-D3(BJ), which also gave the harmonic vibrations. That used x2c-TZVPPall on C and H, and the energies' basis on other atoms.", "energies": "Single points on those structures, each with a search for lower electronic states, in x2c-TZVPPall (quadruple zeta from K on) with added diffuse functions, and with no counterpoise correction. Open shells are unrestricted, and so is a singlet where that lowers it. Each species has the spin that is lowest in ωB97M-V, which is the main method. ωB97M(2) is a double hybrid.", "CCSD(T)": "On restricted Hartree–Fock orbitals, in x2c-TZVPPall, plus MP2's change on going to x2c-QZVPPall with added diffuse functions. Hf to Hg instead have cc-pwCVTZ-PP and cc-pwCVQZ-PP, with core potentials. The valence is correlated, with any shells just under it, and the rest is frozen. It isn't extrapolated to a complete basis.", "thermal_terms": "An ideal gas at 1 bar, of rigid rotors with PBE0-D3(BJ)'s unscaled harmonic vibrations. The entropy of modes under about 100 cm⁻¹ is damped by Grimme's formula. Only one conformer counts, so entropies and free energies of floppy molecules are rough. All the methods share these terms, and the spin–orbit shift.", "charges_and_bond_orders": "Intrinsic charges and spin populations come from the DFT code's own form of intrinsic atomic orbitals, and bond orders are Wiberg–Mayer indices in similar orbitals.", "spin_orbit_coupling": "Only degenerate radicals' first-order lowering is counted, from their PBE0 orbitals, or for a free atom from the DFT code's built-in PBE atom."}, "check_against_measurements": "This reaction counts as unchecked, as the check had too few cases like it. On 30 measured exchange enthalpies (nearly all the mean, per ligand, of replacing all of a centre's halides, methyls or hydrides with HF or water), ωB97M-V is off by a mean of 5 kJ/mol (11%), and passes the marks that were set beforehand.", "check_of_the_search": "Of 139 random reactions that were searched again, with 2.5 times the effort and other random starts, 0 of 263 species and 2 of 32 saddles came out over 4 kJ/mol lower. The largest fall in a barrier was 41 kJ/mol (13%). The reaction enthalpies moved by a mean of 0.1 kJ/mol (0.04%). That leaves out 1 whose repeat hadn't ended.", "products_less_reactants": {"enthalpy_at_298_K_kJ_per_mol": {"ωB97M-V": -13.1, "PBE0-D3(BJ)": -9.6, "r²SCAN-D4": -10.5, "ωB97M(2)": -11.3, "CCSD(T)": -9.8}, "agreement": "The 5 values agree on its sign. They span 3 kJ/mol, or 26% of ωB97M-V's.", "its_parts_kJ_per_mol": {"ωB97M-V electronic energy": -14.1, "spin–orbit shift": 0.0, "PBE0-D3(BJ) zero-point energy": 3.4, "heating to 298 K": -2.4}, "PBE0-D3(BJ)_entropy_at_298_K_J_per_mol_K": 31, "ωB97M-V_Gibbs_energy_at_1_bar_kJ_per_mol": {"298 K": -22, "500 K": -30, "700 K": -38}, "D3(BJ)_dispersion's_part_of_PBE0's_value_kJ_per_mol": 3.1}, "barrier": {"path": "One step, in the reactant's spin, in which one molecule of the co-reactant binds to the centre, and passes a hydrogen to the leaving ligand's donor atom. No other mechanism was searched, and one may be faster. Any complex of the two reactants isn't calculated here. Where a Lewis acid meets a base such as NH3 or H2O, the barrier from their complex can be higher by 100 kJ/mol or more.", "search": "It's the lowest found in 24 tries with the learned potential OrbMol-v2, refined in PBE0-D3(BJ). Only the potential's own saddle, which lies close by, was followed downhill to both sides.", "check_against_measurements": "This kind of step is unchecked, as the check had no such case. A check on 9 measured activation energies (of β-hydride elimination from alkyls of B, Al and Ga, and of the decay of SiH4, Si2H6 and GeH4) missed its marks, as only 5 gave a saddle in PBE0. With ωB97M-V added for such saddles, 9 of the same cases give one, and ωB97M-V is off by a mean of 10 kJ/mol (6.3%), and most on Si2H6, whose saddle lies under its products. Its changes between like molecules are 83% off, and too few are clear for a verdict.", "notes": ["The saddle lies below the separate reactants, which first bind to each other.", "In enthalpy the saddle lies below the separate products, so parting those takes more than this barrier."], "from_the_separate_reactants_to_the_saddle_without_tunnelling": {"enthalpy_at_298_K_kJ_per_mol": {"ωB97M-V": -57.0, "PBE0-D3(BJ)": -70.6, "r²SCAN-D4": -74.4, "ωB97M(2)": -56.6, "CCSD(T)": -58.9}, "agreement": "The 5 values agree on its sign. They span 18 kJ/mol, or 31% of ωB97M-V's.", "its_parts_kJ_per_mol": {"ωB97M-V electronic energy": -50.3, "spin–orbit shift": 0.0, "PBE0-D3(BJ) zero-point energy": -2.0, "heating to 298 K": -4.8}, "PBE0-D3(BJ)_entropy_at_298_K_J_per_mol_K": -147, "ωB97M-V_Gibbs_energy_at_1_bar_kJ_per_mol": {"298 K": -13, "500 K": 17, "700 K": 46}, "D3(BJ)_dispersion's_part_of_PBE0's_value_kJ_per_mol": -9.9}, "saddle_in_PBE0-D3(BJ)": {"imaginary_wavenumber_cm⁻¹": 1177, "breaking": [{"bond": "N–H", "length_Å": 1.268, "order": 0.5}, {"bond": "Mg–N", "length_Å": 2.056, "order": 0.2}], "forming": [{"bond": "N–H", "length_Å": 1.367, "order": 0.4}, {"bond": "Mg–N", "length_Å": 2.064, "order": 0.21}], "moving_hydrogen's_intrinsic_charge_e": 0.27, "centre's_intrinsic_charge_e": 1.6, "atoms_Å": "Mg 0.000 0.000 0.000; C -0.251 0.791 -2.956; N 0.591 0.168 -1.962; C 1.987 0.275 -2.318; H -1.309 0.624 -2.726; H -0.068 0.385 -3.962; H -0.101 1.877 -3.016; H 2.344 1.314 -2.320; H 2.188 -0.135 -3.320; H 2.611 -0.279 -1.609; C -0.676 0.495 2.857; N -0.204 1.008 1.602; C 0.101 2.406 1.709; H 0.067 0.609 3.667; H -0.912 -0.572 2.789; H -1.591 1.006 3.206; H -0.776 3.011 2.002; H 0.882 2.613 2.463; H 0.463 2.810 0.758; N -0.229 -1.904 -0.763; H 0.207 -1.105 -1.645; H 0.397 -2.672 -0.557; H -1.124 -2.317 -0.990"}}, "rates": {"method": "Transition-state theory for this one path, with no tunnelling or recrossing, for a free precursor molecule in 100 Pa of the co-reactant. It's capped where the step or its reverse would outrun the collisions of hard spheres 5 Å across. Where the two bind by over about 90 kJ/mol, most of the precursor can be held as their complex, and reacts more slowly than this. It's the forward rate alone, in the high-pressure limit, so a small molecule at a reactor's pressure can be far slower, and a surface far faster. The rates aren't checked against measurements, and an error of 10 kJ/mol changes one 8-fold at 300 °C. The methods share their entropies, whose error can be tenfold too, and isn't in the spread.", "200 °C": "In every method it's at the cap that the reactants' meeting sets, 10^7.0 per s, so the energies don't limit it.", "300 °C": "In every method it's at the cap that the reactants' meeting sets, 10^7.0 per s, so the energies don't limit it.", "400 °C": {"log10_of_the_rate_per_s": {"ωB97M-V": 6.8, "PBE0-D3(BJ)": 6.9, "r²SCAN-D4": 6.9, "ωB97M(2)": 6.8, "CCSD(T)": 6.9}, "spread_across_methods_in_powers_of_ten": 0.1, "at the cap that the reactants' meeting sets": ["PBE0-D3(BJ)", "r²SCAN-D4", "CCSD(T)"], "in_ωB97M-V": {"set_by": "the saddle", "ΔH_kJ_per_mol": -55, "log10_of_the_prefactor_of_exp(−ΔH/RT)_per_s": 2.6}}}, "species": [{"species": "Mg(NMe2)2", "name": "bis(dimethylamido)magnesium", "formula": "C4H12MgN2", "spin": "singlet", "starts_relaxed": {"by the learned potential": 32, "by DFT, until clearly higher": 1}, "in_PBE0-D3(BJ)": {"bonds_to_the_centre": [{"ligand": "NMe2", "count": 2, "distances_Å": {"Mg–N": 1.894}, "bond_order": 0.39, "relaxed_force_constant_N_per_m": 267, "ligand's_intrinsic_charge_e": -0.81}], "angles_degrees": {"N–Mg–N": [180]}, "centre's_charge_e": {"intrinsic": 1.62, "Bader": 1.68}, "dipole_moment_D": 0.03, "highest_filled_level_eV": -5.43, "orbital_gap_eV": 4.47, "zero_point_energy_kJ_per_mol": 424.4, "entropy_at_298_K_J_per_mol_K": 411, "strongest_harmonic_infrared_bands_[cm⁻¹,km/mol]": [[1018, 226], [1217, 159], [2933, 601], [2950, 305], [3057, 189]], "atoms_Å": "Mg 0.000 0.000 0.000; C -0.494 -0.305 -2.903; N 0.435 -0.362 -1.808; C 1.743 -0.736 -2.274; H -1.497 -0.020 -2.567; H -0.593 -1.274 -3.421; H -0.194 0.429 -3.671; H 2.146 -0.022 -3.013; H 1.747 -1.725 -2.763; H 2.466 -0.784 -1.452; C -0.907 -0.600 2.752; N -0.430 0.373 1.807; C -0.316 1.666 2.427; H -0.235 -0.706 3.620; H -0.998 -1.592 2.298; H -1.900 -0.341 3.157; H -1.281 2.031 2.817; H 0.383 1.661 3.281; H 0.048 2.421 1.722"}}, {"species": "NH3", "name": "ammonia", "formula": "H3N", "smiles": "N", "spin": "singlet"}, {"species": "Mg(NH2)(NMe2)", "name": "amido(dimethylamido)magnesium", "formula": "C2H8MgN2", "spin": "singlet", "starts_relaxed": {"by the learned potential": 32, "by DFT, until clearly higher": 1}, "in_PBE0-D3(BJ)": {"bonds_to_the_centre": [{"ligand": "NH2", "count": 1, "distances_Å": {"Mg–N": 1.886}, "bond_order": 0.44, "relaxed_force_constant_N_per_m": 276, "ligand's_intrinsic_charge_e": -0.81}, {"ligand": "NMe2", "count": 1, "distances_Å": {"Mg–N": 1.895}, "bond_order": 0.38, "relaxed_force_constant_N_per_m": 266, "ligand's_intrinsic_charge_e": -0.81}], "angles_degrees": {"N–Mg–N": [180]}, "centre's_charge_e": {"intrinsic": 1.62, "Bader": 1.69}, "dipole_moment_D": 0.5, "highest_filled_level_eV": -5.38, "orbital_gap_eV": 4.42, "zero_point_energy_kJ_per_mol": 275.3, "entropy_at_298_K_J_per_mol_K": 363, "strongest_harmonic_infrared_bands_[cm⁻¹,km/mol]": [[287, 102], [760, 111], [1015, 110], [2933, 286], [2949, 157]], "atoms_Å": "Mg 0.000 0.000 0.000; N -1.532 -1.100 -0.007; H -2.482 -0.806 0.163; H -1.560 -2.091 -0.188; C 2.340 1.388 1.169; N 1.538 1.107 0.009; C 2.063 1.786 -1.145; H 3.387 1.064 1.044; H 2.374 2.465 1.404; H 1.955 0.880 2.059; H 1.465 1.586 -2.040; H 2.086 2.881 -1.013; H 3.098 1.480 -1.377"}}, {"species": "HNMe2", "name": "dimethylamine", "formula": "C2H7N", "smiles": "CNC", "spin": "singlet"}], "run_times": ["search over shapes, conformers and spins, with the learned potential OrbMol-v2, 4 runs (4 to 19 atoms): 11 to 78 s each on 4 vCPUs (AMD EPYC).", "PBE0-D3(BJ) relaxations and vibrations, in the DFT code (19 atoms): 42 s on 8 vCPUs (AMD EPYC).", "single points in four functionals, with PBE0's charges and bond orders, in the DFT code, 2 runs (19 to 23 atoms): 56 to 142 s each on 8 vCPUs (AMD EPYC).", "PBE0-D3(BJ) relaxations and vibrations, in the DFT code, 3 runs (4 to 13 atoms): 7 to 85 s each on 4 vCPUs (AMD EPYC).", "single points in four functionals, with PBE0's charges and bond orders, in the DFT code, 3 runs (4 to 13 atoms): 15 to 60 s each on 4 vCPUs (AMD EPYC).", "CCSD(T) in a triple-zeta basis, and MP2 in a quadruple-zeta one, in the DFT code, 2 runs (13 to 19 atoms): 38 to 221 s each on 16 vCPUs (AMD EPYC).", "CCSD(T) in a triple-zeta basis, and MP2 in a quadruple-zeta one, in the DFT code (4 atoms): 3 s on 4 vCPUs (AMD EPYC).", "CCSD(T) in a triple-zeta basis, and MP2 in a quadruple-zeta one, in the DFT code (10 atoms): 11 s on 8 vCPUs (AMD EPYC).", "search for the saddle point, with the learned potential OrbMol-v2 (23 atoms): 693 s on 4 vCPUs (AMD EPYC).", "PBE0-D3(BJ) saddle search and vibrations, in the DFT code (23 atoms): 83 s on 8 vCPUs (AMD EPYC).", "CCSD(T) in a triple-zeta basis, and MP2 in a quadruple-zeta one, in the DFT code (23 atoms): 343 s on 32 vCPUs (AMD EPYC)."]}